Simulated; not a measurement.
{"molecule": "AsH2(OMe)", "what": "The cross section and rate for the ionisation of methoxyarsine by electrons, with its polarisability, in the gas", "formula": "CH5AsO", "ligands": {"OMe": "methoxo"}, "about": "Each species is calculated as one molecule in vacuum, in its lowest form found. Molecules are chosen to fill series, and some have never been made.", "series": ["The ions of MH2(OMe), in the gas", "The ions of AsH2X, in the gas", "The ions of AsHₙ(OMe), in the gas", "The ions of AsH₃₋ₙ(OMe)ₙ, in the gas"], "method": {"structure": "The lowest form found of the neutral, a singlet, from starts that the learned potential OrbMol-v2 proposed. It was relaxed in ωB97X-D3(BJ), in PySCF.", "cross_section": "The binary-encounter-Bethe (BEB) model of Kim and Rudd (Phys. Rev. A 50, 3954), a formula with no fitted constant, on the binding and kinetic energies of Hartree–Fock orbitals from PySCF 2.15.1. Those are in def2-TZVP. The level with the largest share (95%) of the orbital that ωB97X-D3(BJ)'s ion lacks is moved to ωB97M-V's vertical ionisation energy, as is any that lies above that, and the others keep Hartree–Fock's energies, which are often too deep. The rates depend strongly on those levels, so they're rougher than the peak. It's the total over all the ions that a collision gives, but leaves out excitation followed by autoionisation. Orbitals of like energies are listed together. Atoms beyond Ne have that basis uncontracted, and SBKJC core potentials, after Huo and Kim (Chem. Phys. Lett. 319, 576). Ionisation from those cores is left out.", "on_G₀W₀'s_levels": "The same sum, on ωB97X-D3(BJ)'s orbitals in that basis, with their binding energies from PySCF's G₀W₀ (density-fitted, by analytic continuation), and with no level moved. Each estimates a band of the photoelectron spectrum, without spin–orbit coupling, though beyond about 20 eV a real band often breaks up into satellites. Levels that DFT puts deeper than 40 eV only keep DFT's energies, and are marked so. A level's make-up is Löwdin's, in the free atoms' orbitals.", "dipole_and_polarisability": "ωB97M-V without its VV10 term, in PySCF, with all electrons in x2c-TZVPPall and diffuse functions. The polarisability is the electronic part alone, from the dipole in small static fields."}, "checks_against_measurements": ["On 13 measured peak cross sections of main-group molecules (etchants, CO2 and halides of Si, Ga, Ge and Sn), BEB on Hartree–Fock's levels is off by a mean of 1.54 Å² (20.6%), and it misses the limits that were set beforehand (20% in values, 50% in their differences, and 85% of those with the right sign). Its mean signed error is -9.8%, and its largest is 3.71 Å². Its differences between related molecules are 38% off, and 10 of the 11 that are clearly not zero have the right sign. On those 13, BEB on G₀W₀'s levels is off by 22.7%, and misses the limits too. On 7 more (alcohols, oxides of nitrogen and C2H2), which are too few to judge, the two are off by 12.5% and 20.6%, or 16.1% and 19.5% with a rough value for SiMe4.", "The rates, and the cross sections away from the peak, aren't checked.", "On 240 measured photoelectron bands up to 20 eV, of 50 small closed-shell molecules with no metal (matched in order), G₀W₀ is off by a mean of 0.24 eV (1.6%) and at most 1.0 eV, which passes the limit of 3% that was set beforehand. On 58 measured first bands of closed shells, many with heavy atoms, G₀W₀ is off by a mean of 0.15 eV (1.3%) and at most 0.5 eV, which passes the limit of 3% that was set beforehand. Radicals' aren't checked.", "On 16 measured polarisabilities (of hydrides, halides, three metallocenes and OsO4), ωB97M-V is off by a mean of 0.31 Å³ (3.6%), which passes the limit of 6% that was set beforehand, as do its trends. It had no case like this one, so this counts as unchecked."], "vertical_ionisation_energy_eV": {"ωB97M-V": 10.26, "PBE0-D3(BJ)": 10.12, "r²SCAN-D4": 9.99, "B2GP-PLYP-D3(BJ)": 10.22, "CCSD(T)": 10.28}, "Hartree–Fock_orbitals_[binding_eV,kinetic_eV,electrons]": [[10.4, 17.7, 2, "moved to the ionisation energy"], [11.9, 46.2, 2], [12.8, 47.5, 2], [13.7, 22.0, 2], [16.7, 31.3, 2], [16.7, 44.4, 2], [17.2, 34.1, 2], [22.2, 22.2, 2], [25.3, 37.8, 2], [36.6, 67.7, 2], [306.8, 436.0, 2], [559.4, 794.5, 2]], "BEB_cross_section_Å²": {"12 eV": 0.304, "15 eV": 1.21, "20 eV": 3.04, "30 eV": 5.81, "50 eV": 8.06, "70 eV": 8.53, "100 eV": 8.29, "200 eV": 6.56, "500 eV": 3.84, "1000 eV": 2.33}, "its_peak": {"eV": 74, "Å²": 8.54}, "BEB_rate_coefficient_for_Maxwellian_electrons_m³_per_s": {"kT = 2 eV": {"value": 1.9e-16, "with_the_methods'_highest_and_lowest_ionisation_energies": [1.9e-16, 2.1e-16]}, "kT = 3 eV": {"value": 1.6e-15, "with_the_methods'_highest_and_lowest_ionisation_energies": [1.6e-15, 1.7e-15]}, "kT = 5 eV": {"value": 1.1e-14, "with_the_methods'_highest_and_lowest_ionisation_energies": [1.1e-14, 1.1e-14]}, "kT = 10 eV": {"value": 5.8e-14, "with_the_methods'_highest_and_lowest_ionisation_energies": [5.8e-14, 6e-14]}}, "on_G₀W₀'s_levels": {"G₀W₀_levels_[binding_eV,kinetic_eV,electrons,make-up]": [[10.4, 19.0, 2, "63% As 4p"], [10.7, 52.4, 2, "68% O 2p, 25% H 1s"], [11.8, 50.7, 2, "58% O 2p"], [13.2, 19.4, 2, "47% H 1s, 37% As 4p"], [15.5, 37.1, 2, "40% C 2p, 31% O 2p"], [15.7, 38.4, 2, "35% O 2p, 25% C 2p"], [15.9, 31.3, 2, "42% C 2p, 25% O 2p"], [20.2, 26.0, 2, "37% As 4s, 30% H 1s"], [22.6, 35.6, 2, "31% C 2s, 27% H 1s"], [31.1, 67.2, 2, "64% O 2s"], [280.7, 435.6, 2, "99% C 1s", "DFT's"], [523.0, 793.9, 2, "100% O 1s", "DFT's"]], "BEB_cross_section_Å²": {"12 eV": 0.385, "15 eV": 1.45, "20 eV": 3.57, "30 eV": 6.62, "50 eV": 9.0, "70 eV": 9.44, "100 eV": 9.13, "200 eV": 7.18, "500 eV": 4.18, "1000 eV": 2.53}, "its_peak": {"eV": 72, "Å²": 9.45}, "BEB_rate_coefficient_for_Maxwellian_electrons_m³_per_s": {"kT = 2 eV": 2.2e-16, "kT = 3 eV": 1.9e-15, "kT = 5 eV": 1.3e-14, "kT = 10 eV": 6.7e-14}, "agreement": "Its first level, at 10.36 eV, is 1% above ωB97M-V's vertical ionisation energy without its spin–orbit shift. Its peak is 11% above that on Hartree–Fock's levels, and its rate at kT = 3 eV is 19% above theirs."}, "in_ωB97M-V": {"dipole_moment_D": 1.33, "mean_polarisability_Å³": 7.47}, "atoms_in_ωB97X-D3(BJ)_Å": "As 0.000 0.000 0.000; H 1.381 -0.377 -0.543; H -0.136 -1.371 0.668; C -0.670 -1.577 -2.140; O -0.940 -0.360 -1.470; H -0.860 -2.440 -1.489; H -1.330 -1.632 -3.008; H 0.373 -1.620 -2.480", "run_times": ["ωB97X-D3(BJ) relaxations of a neutral species, with its vibrations, and its single points in four functionals and with spin–orbit coupling, and its ions at that structure, its Hartree–Fock orbitals and its dipole in small fields, in PySCF (8 atoms): 317 s on 4 vCPUs (AMD EPYC).", "ωB97X-D3(BJ) single points of a neutral and its cation, with the neutral's Hartree–Fock orbitals and G0W0 levels, in PySCF (8 atoms): 36 s on 4 vCPUs (AMD EPYC)."]}